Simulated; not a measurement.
{"formula": "MoPd12In3", "space_group": "P4/mmm", "property": "magnetic ground state among collinear orders", "method": {"name": "r²SCAN", "program": "dft", "known_error": "On metals with no moment on V to Ni or in an f shell in our tests, it told rightly whether a magnet has a net moment or is an antiferromagnet in 4 of 7, gave moments to 7 of 18 that have no magnetic order, and made weak magnets' moments several times too large. Its competing phases and elements may have used any of our builds. Put on one zero, their energies agreed within 0.13 meV per atom in nine of ten, but about one magnetic run in fifty ended in another state."}, "notes": ["The moments are spins alone, and a site's is that within a sphere whose radius is about 0.4 of its atom's shortest bond.", "The polarisation is averaged over about 0.1 eV.", "r²SCAN can give a metal moments that are too large, or that the real one lacks, and can choose the wrong order."], "caution": "Some of these results are doubtful; see the notes after them.", "values": {"magnetic_order": "ferromagnetic", "kind_of_order_is_decided_in_this_method": false, "net_moment_μB_per_formula_unit": 0.7, "magnetisation_T": 0.033, "site_moments_μB": {"Mo": 0.6}, "spin_polarisation_at_fermi_level_percent": 20, "list_of_orders": [{"order": "parallel spins", "energy_meV_per_magnetic_atom": 0}, {"order": "spins opposed in none of the Mo–Mo pairs at 3.95 Å and all at 16.07 Å", "energy_meV_per_magnetic_atom": 2.4}, {"order": "spins opposed in all of the Mo–Mo pairs at 3.95 Å and none at 16.07 Å", "energy_meV_per_magnetic_atom": 2.9}, {"order": "spins opposed in all of the Mo–Mo pairs at 3.95 Å and all at 16.07 Å", "energy_meV_per_magnetic_atom": 4.6}]}, "structure": {"cell": {"a": 3.953, "c": 16.067}, "sites": [["Mo", "1a", 0, 0, 0], ["Pd", "1c", 0.5, 0.5, 0], ["Pd", "1d", 0.5, 0.5, 0.5], ["Pd", "2h", 0.5, 0.5, 0.2439], ["Pd", "4i", 0, 0.5, 0.1165], ["Pd", "4i", 0, 0.5, 0.3732], ["In", "1b", 0, 0, 0.5], ["In", "2g", 0, 0, 0.2504]], "relaxed_in": "r²SCAN", "starting_structure": "a calculated one from the Alexandria database"}, "ground_state": {"method": "r²SCAN", "program": "dft", "energy_above_hull_meV_per_atom": 15}, "notes_on_the_results": {"notes": ["By their coarse meshes of k-points, the list's energies can be several meV off.", "The magnetic order is undecided, since the lowest states are too close to rank with confidence. One of them has opposed spins and no net moment, and the values are for another.", "This is the lowest state found from seven collinear starts. The list's distances and energies, per Mo, are from rougher runs with fewer k-points, on the structure relaxed from parallel spins. With the full k-points, and relaxed only where that promised a gain, the best other state lies 0.8 meV per Mo higher. The list leaves out the state without moments, which lies at +19.9."]}}